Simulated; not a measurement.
{"series": "Capture at the (+1/0) level of P_C in 4H-SiC, alone and with a neighbouring defect", "what_changes": "the neighbour", "about": "These values are gathered from the members' own records, and the series may have further members that aren't given here. A pair of members is compared in the methods that have both. The methods disagree on it if two put it in opposite orders, each by more than any stated margin, and it's otherwise too close to tell if one is within that margin. Signs are counted likewise. A percentage is null where the mean size is within the margin. Agreement between methods doesn't show that they're right.", "quantities": [{"quantity": "the level above the valence band, in eV", "methods_and_checks": ["DFT, in supercells of 120 to 224 sites, with the screened hybrid HSE06, r²SCAN with 1/ε∞ of exact exchange (DD-r²SCAN), the middle-range hybrid HISS and plain r²SCAN. Each has its own band edges and its own curves, along the line between the two charges' minima. A small v is a vacancy. HSE06's levels passed their lab check, missing 55 measured ones, mostly in Si, Ge and GaN, by 0.13 eV on average (10% of the gap), while HISS's and r²SCAN's failed it. HSE06's differences within a host missed by 0.14 eV, nearly their own mean size, its only three in oxides were about 0.4 eV too shallow, and no gate oxide or silicon nitride was checked."], "members": [{"member": "P_C–v_C", "note": "It lies on the hexagonal site of C and the quasi-cubic site of C. 0 is never the stable charge.", "HSE06": 2.29, "DD-r²SCAN": 2.36, "HISS": 2.66, "r²SCAN": 1.81}, {"member": "P_C–H_i", "note": "It lies on the quasi-cubic site of C. +1 is never the stable charge. Its own record has further notes.", "HSE06": 0.43, "DD-r²SCAN": 0.54, "HISS": 0.63, "r²SCAN": 0.09}, {"member": "Be_Si–P_C", "note": "It lies on the hexagonal site of Si and the quasi-cubic site of C. Its own record has further notes. It's outside the gap in r²SCAN.", "HSE06": 0.13, "HISS": 0.29, "r²SCAN": -0.04}, {"member": "B_C–P_C", "note": "It lies on the quasi-cubic site of C and the quasi-cubic site of C.", "DD-r²SCAN": 0.56}, {"member": "P_C–C_i", "note": "It lies on the quasi-cubic site of C. Its own record has further notes. At the charge +1 the two parts aren't bonded to each other, but lie on opposite sides of one Si. At the charge 0 the two parts aren't bonded to each other, but lie on opposite sides of one Si.", "HSE06": 1.82, "DD-r²SCAN": 1.86, "HISS": 2.02}, {"member": "N_C–P_C", "note": "It lies on the hexagonal site of C and the quasi-cubic site of C.", "HSE06": 2.68, "DD-r²SCAN": 2.87, "HISS": 3.09, "r²SCAN": 2.29}, {"member": "P_C–N_i", "note": "It lies on the quasi-cubic site of C. Its own record has further notes. At the charge +1 the two parts aren't bonded to each other, but lie on opposite sides of one Si. At the charge 0 the two parts aren't bonded to each other, but lie on opposite sides of one Si.", "HSE06": 0.89, "DD-r²SCAN": 1.12, "r²SCAN": 0.58}, {"member": "F_C–P_C", "note": "It lies on the quasi-cubic site of C and the quasi-cubic site of C.", "HSE06": 2.55, "DD-r²SCAN": 2.75, "HISS": 2.97, "r²SCAN": 2.18}, {"member": "Mg_Si–P_C", "note": "It lies on the quasi-cubic site of C and the quasi-cubic site of Si. Its own record has further notes.", "HSE06": 0.44, "DD-r²SCAN": 0.6, "HISS": 0.7}, {"member": "P_C–P_Si", "note": "It lies on the hexagonal site of C and the quasi-cubic site of Si. +1 is never the stable charge.", "HSE06": 2.46, "DD-r²SCAN": 2.64, "HISS": 2.85, "r²SCAN": 2.09}, {"member": "P_C–S_C", "note": "It lies on the hexagonal site of C and the quasi-cubic site of C. Its own record has further notes.", "HSE06": 3.08, "DD-r²SCAN": 3.21, "HISS": 3.55, "r²SCAN": 2.58}, {"member": "Cl_C–P_C", "note": "It lies on the hexagonal site of C and the quasi-cubic site of C. Its own record has further notes.", "HSE06": 2.51, "DD-r²SCAN": 2.69, "HISS": 2.92, "r²SCAN": 2.09}, {"member": "P_C–Sc_Si", "note": "It lies on the quasi-cubic site of C and the quasi-cubic site of Si.", "HSE06": 0.3, "DD-r²SCAN": 0.47, "HISS": 0.53, "r²SCAN": 0.06}, {"member": "P_C–Ti_Si", "note": "It lies on the quasi-cubic site of C and the quasi-cubic site of Si.", "HSE06": 2.34, "DD-r²SCAN": 2.47, "HISS": 2.46, "r²SCAN": 2.04}, {"member": "P_C–V_Si", "note": "It lies on the quasi-cubic site of C and the quasi-cubic site of Si.", "HSE06": 1.51}, {"member": "As_Si–P_C", "note": "It lies on the hexagonal site of C and the quasi-cubic site of Si. +1 is never the stable charge. Its own record has further notes. The search for starts, in HSE06 or r²SCAN, met a state well under its own lowest As_Si–P_C(+1), at this charge or another, in which the host had rearranged further or another defect had formed. That state wasn't taken as a start. The search for starts, in HSE06 or r²SCAN, met a state well under its own lowest As_Si–P_C(0), at this charge or another, in which the host had rearranged further or another defect had formed. That state wasn't taken as a start.", "HSE06": 2.47, "DD-r²SCAN": 2.64, "HISS": 2.86, "r²SCAN": 2.07}]}, {"quantity": "the mean of the two charges' relaxation energies, in eV", "methods_and_checks": ["DFT, in supercells of 120 to 224 sites, with the screened hybrid HSE06, r²SCAN with 1/ε∞ of exact exchange (DD-r²SCAN), the middle-range hybrid HISS and plain r²SCAN. Each has its own band edges and its own curves, along the line between the two charges' minima. A small v is a vacancy. These missed their lab check: 20 in HSE06, mostly in GaN, were too large by 0.17 eV on average (53% of their mean), as an offset and not a factor, though changes within a host were good to 28%."], "members": [{"member": "P_C–v_C", "note": "It lies on the hexagonal site of C and the quasi-cubic site of C. 0 is never the stable charge.", "HSE06": 0.58, "DD-r²SCAN": 0.63, "r²SCAN": 0.58}, {"member": "P_C–H_i", "note": "It lies on the quasi-cubic site of C. +1 is never the stable charge. Its own record has further notes.", "HSE06": 0.6, "DD-r²SCAN": 0.6, "r²SCAN": 0.43}, {"member": "Be_Si–P_C", "note": "It lies on the hexagonal site of Si and the quasi-cubic site of C. Its own record has further notes.", "DD-r²SCAN": 0.25}, {"member": "B_C–P_C", "note": "It lies on the quasi-cubic site of C and the quasi-cubic site of C.", "HSE06": 0.4, "DD-r²SCAN": 0.41, "HISS": 0.48, "r²SCAN": 0.31}, {"member": "P_C–C_i", "note": "It lies on the quasi-cubic site of C. Its own record has further notes. At the charge +1 the two parts aren't bonded to each other, but lie on opposite sides of one Si. At the charge 0 the two parts aren't bonded to each other, but lie on opposite sides of one Si.", "HSE06": 0.46, "DD-r²SCAN": 0.47, "HISS": 0.52}, {"member": "N_C–P_C", "note": "It lies on the hexagonal site of C and the quasi-cubic site of C.", "HSE06": 0.6, "DD-r²SCAN": 0.65, "HISS": 0.74, "r²SCAN": 0.53}, {"member": "P_C–N_i", "note": "It lies on the quasi-cubic site of C. Its own record has further notes. At the charge +1 the two parts aren't bonded to each other, but lie on opposite sides of one Si. At the charge 0 the two parts aren't bonded to each other, but lie on opposite sides of one Si.", "DD-r²SCAN": 1.31, "r²SCAN": 1.2}, {"member": "F_C–P_C", "note": "It lies on the quasi-cubic site of C and the quasi-cubic site of C.", "HSE06": 0.53, "DD-r²SCAN": 0.58, "HISS": 0.65, "r²SCAN": 0.49}, {"member": "Mg_Si–P_C", "note": "It lies on the quasi-cubic site of C and the quasi-cubic site of Si. Its own record has further notes.", "HSE06": 0.37, "DD-r²SCAN": 0.4, "HISS": 0.47, "r²SCAN": 0.23}, {"member": "P_C–P_Si", "note": "It lies on the hexagonal site of C and the quasi-cubic site of Si. +1 is never the stable charge.", "HSE06": 0.71, "DD-r²SCAN": 0.74, "HISS": 0.83, "r²SCAN": 0.63}, {"member": "P_C–S_C", "note": "It lies on the hexagonal site of C and the quasi-cubic site of C. Its own record has further notes. HSE06's, DD-r²SCAN's, HISS's and r²SCAN's rest on an extended curve.", "HSE06": 0.3, "DD-r²SCAN": 0.48, "HISS": 0.45}, {"member": "Cl_C–P_C", "note": "It lies on the hexagonal site of C and the quasi-cubic site of C. Its own record has further notes.", "HSE06": 0.4, "DD-r²SCAN": 0.45, "HISS": 0.5, "r²SCAN": 0.37}, {"member": "P_C–Sc_Si", "note": "It lies on the quasi-cubic site of C and the quasi-cubic site of Si.", "HSE06": 0.37, "DD-r²SCAN": 0.4, "HISS": 0.48, "r²SCAN": 0.23}, {"member": "P_C–Ti_Si", "note": "It lies on the quasi-cubic site of C and the quasi-cubic site of Si.", "HISS": 0.44, "r²SCAN": 0.32}, {"member": "P_C–V_Si", "note": "It lies on the quasi-cubic site of C and the quasi-cubic site of Si."}, {"member": "As_Si–P_C", "note": "It lies on the hexagonal site of C and the quasi-cubic site of Si. +1 is never the stable charge. Its own record has further notes.", "HSE06": 0.63, "HISS": 0.74, "r²SCAN": 0.56}]}, {"quantity": "the classical barrier to capturing an electron, in eV, where the level is in the gap and the curves give one under 2.5", "methods_and_checks": ["DFT, in supercells of 120 to 224 sites, with the screened hybrid HSE06, r²SCAN with 1/ε∞ of exact exchange (DD-r²SCAN), the middle-range hybrid HISS and plain r²SCAN. Each has its own band edges and its own curves, along the line between the two charges' minima. A small v is a vacancy. These missed their lab check: half of 16 in HSE06 were 0.12 to 2.3 eV where the measured activation energy is under 0.09, so a high one doesn't show that the real capture is slow."], "members": [{"member": "P_C–v_C", "note": "It lies on the hexagonal site of C and the quasi-cubic site of C. 0 is never the stable charge. HSE06's, DD-r²SCAN's, HISS's and r²SCAN's rest on an extended curve.", "HSE06": 0.08, "r²SCAN": 0.05}, {"member": "P_C–H_i", "note": "It lies on the quasi-cubic site of C. +1 is never the stable charge. Its own record has further notes."}, {"member": "Be_Si–P_C", "note": "It lies on the hexagonal site of Si and the quasi-cubic site of C. Its own record has further notes. HSE06's is over 2.5."}, {"member": "B_C–P_C", "note": "It lies on the quasi-cubic site of C and the quasi-cubic site of C. HSE06's is over 2.5."}, {"member": "P_C–C_i", "note": "It lies on the quasi-cubic site of C. Its own record has further notes. At the charge +1 the two parts aren't bonded to each other, but lie on opposite sides of one Si. At the charge 0 the two parts aren't bonded to each other, but lie on opposite sides of one Si. r²SCAN's rests on an extended curve."}, {"member": "N_C–P_C", "note": "It lies on the hexagonal site of C and the quasi-cubic site of C. HSE06's, DD-r²SCAN's and HISS's rest on an extended curve.", "HSE06": 0.0, "DD-r²SCAN": 0.02, "HISS": 0.0, "r²SCAN": 0.0}, {"member": "P_C–N_i", "note": "It lies on the quasi-cubic site of C. Its own record has further notes. At the charge +1 the two parts aren't bonded to each other, but lie on opposite sides of one Si. At the charge 0 the two parts aren't bonded to each other, but lie on opposite sides of one Si. HSE06's is not found, as the level stops moving."}, {"member": "F_C–P_C", "note": "It lies on the quasi-cubic site of C and the quasi-cubic site of C. HSE06's, DD-r²SCAN's, HISS's and r²SCAN's rest on an extended curve.", "HSE06": 0.02, "DD-r²SCAN": 0.07, "HISS": 0.03, "r²SCAN": 0.0}, {"member": "Mg_Si–P_C", "note": "It lies on the quasi-cubic site of C and the quasi-cubic site of Si. Its own record has further notes. HSE06's is over 2.5."}, {"member": "P_C–P_Si", "note": "It lies on the hexagonal site of C and the quasi-cubic site of Si. +1 is never the stable charge. HSE06's, DD-r²SCAN's and HISS's rest on an extended curve.", "HSE06": 0.01, "DD-r²SCAN": 0.04, "HISS": 0.01, "r²SCAN": 0.0}, {"member": "P_C–S_C", "note": "It lies on the hexagonal site of C and the quasi-cubic site of C. Its own record has further notes. HSE06's, DD-r²SCAN's, HISS's and r²SCAN's rest on an extended curve.", "HSE06": 0.03, "DD-r²SCAN": 0.01, "HISS": 0.04, "r²SCAN": 0.05}, {"member": "Cl_C–P_C", "note": "It lies on the hexagonal site of C and the quasi-cubic site of C. Its own record has further notes.", "r²SCAN": 0.07}, {"member": "P_C–Sc_Si", "note": "It lies on the quasi-cubic site of C and the quasi-cubic site of Si. HSE06's is over 2.5."}, {"member": "P_C–Ti_Si", "note": "It lies on the quasi-cubic site of C and the quasi-cubic site of Si. HSE06's, DD-r²SCAN's, HISS's and r²SCAN's rest on an extended curve.", "r²SCAN": 0.06}, {"member": "P_C–V_Si", "note": "It lies on the quasi-cubic site of C and the quasi-cubic site of Si. HSE06's rests on an extended curve."}, {"member": "As_Si–P_C", "note": "It lies on the hexagonal site of C and the quasi-cubic site of Si. +1 is never the stable charge. Its own record has further notes. HSE06's, DD-r²SCAN's, HISS's and r²SCAN's rest on an extended curve.", "HSE06": 0.01, "DD-r²SCAN": 0.05, "HISS": 0.01, "r²SCAN": 0.0}]}, {"quantity": "the classical barrier to capturing a hole, in eV, where the level is in the gap and the curves give one under 2.5", "methods_and_checks": ["DFT, in supercells of 120 to 224 sites, with the screened hybrid HSE06, r²SCAN with 1/ε∞ of exact exchange (DD-r²SCAN), the middle-range hybrid HISS and plain r²SCAN. Each has its own band edges and its own curves, along the line between the two charges' minima. A small v is a vacancy. These missed their lab check: half of 16 in HSE06 were 0.12 to 2.3 eV where the measured activation energy is under 0.09, so a high one doesn't show that the real capture is slow."], "members": [{"member": "P_C–v_C", "note": "It lies on the hexagonal site of C and the quasi-cubic site of C. 0 is never the stable charge. HSE06's and r²SCAN's rest on an extended curve."}, {"member": "P_C–H_i", "note": "It lies on the quasi-cubic site of C. +1 is never the stable charge. Its own record has further notes.", "HSE06": 0.0, "DD-r²SCAN": 0.01, "HISS": 0.0, "r²SCAN": 0.06}, {"member": "Be_Si–P_C", "note": "It lies on the hexagonal site of Si and the quasi-cubic site of C. Its own record has further notes.", "HSE06": 0.01, "DD-r²SCAN": 0.0, "HISS": 0.01}, {"member": "B_C–P_C", "note": "It lies on the quasi-cubic site of C and the quasi-cubic site of C. HSE06's and DD-r²SCAN's rest on an extended curve.", "HSE06": 0.0, "DD-r²SCAN": 0.03, "HISS": 0.02, "r²SCAN": 0.02}, {"member": "P_C–C_i", "note": "It lies on the quasi-cubic site of C. Its own record has further notes. At the charge +1 the two parts aren't bonded to each other, but lie on opposite sides of one Si. At the charge 0 the two parts aren't bonded to each other, but lie on opposite sides of one Si."}, {"member": "N_C–P_C", "note": "It lies on the hexagonal site of C and the quasi-cubic site of C. HSE06's, DD-r²SCAN's and r²SCAN's rest on an extended curve."}, {"member": "P_C–N_i", "note": "It lies on the quasi-cubic site of C. Its own record has further notes. At the charge +1 the two parts aren't bonded to each other, but lie on opposite sides of one Si. At the charge 0 the two parts aren't bonded to each other, but lie on opposite sides of one Si.", "HSE06": 0.05, "r²SCAN": 0.01}, {"member": "F_C–P_C", "note": "It lies on the quasi-cubic site of C and the quasi-cubic site of C. HSE06's is over 2.5. r²SCAN's rests on an extended curve."}, {"member": "Mg_Si–P_C", "note": "It lies on the quasi-cubic site of C and the quasi-cubic site of Si. Its own record has further notes. HSE06's, DD-r²SCAN's and HISS's rest on an extended curve.", "HSE06": 0.01, "DD-r²SCAN": 0.04, "HISS": 0.04, "r²SCAN": 0.01}, {"member": "P_C–P_Si", "note": "It lies on the hexagonal site of C and the quasi-cubic site of Si. +1 is never the stable charge. HSE06's, DD-r²SCAN's, HISS's and r²SCAN's rest on an extended curve."}, {"member": "P_C–S_C", "note": "It lies on the hexagonal site of C and the quasi-cubic site of C. Its own record has further notes. HSE06's is over 0.6."}, {"member": "Cl_C–P_C", "note": "It lies on the hexagonal site of C and the quasi-cubic site of C. Its own record has further notes. HSE06's, DD-r²SCAN's and r²SCAN's rest on an extended curve."}, {"member": "P_C–Sc_Si", "note": "It lies on the quasi-cubic site of C and the quasi-cubic site of Si. DD-r²SCAN's and HISS's rest on an extended curve.", "HSE06": 0.0, "DD-r²SCAN": 0.01, "HISS": 0.0, "r²SCAN": 0.02}, {"member": "P_C–Ti_Si", "note": "It lies on the quasi-cubic site of C and the quasi-cubic site of Si. HSE06's is over 2.5."}, {"member": "P_C–V_Si", "note": "It lies on the quasi-cubic site of C and the quasi-cubic site of Si. HSE06's, DD-r²SCAN's, HISS's and r²SCAN's rest on an extended curve."}, {"member": "As_Si–P_C", "note": "It lies on the hexagonal site of C and the quasi-cubic site of Si. +1 is never the stable charge. Its own record has further notes."}]}]}